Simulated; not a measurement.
{"formula": "ZnInGaO4", "space_group": "R3m", "property": "point defect", "of": {"defect": "Bi on Zn's site"}, "method": {"name": "DD-RSH-CAM supercell at one k-point, with the atoms relaxed from where r²SCAN left them after a search in PBEsol, and corrected for its size, with r²SCAN's changes of energy in a larger supercell of 175 atoms", "program": "VASP 6.6.1, with our DFT code for the band gap and the permittivities, and pydefect 0.10.1 for the correction", "known_error": "This sort of defect wasn't checked systematically, but donors' levels deeper than 0.1 eV were 0.4 eV from measured ones on average, and anion vacancies' 0.2 eV; those tests had no larger supercell and no relaxation in the hybrid. This method failed a later check on impurities of many sorts, though it would have passed without the cases in Ge. It missed 6 of 24 measured levels, and we allowed at most a fifth. With each missed one put at a band edge, it was off by 19% of the gap on average, and a guess of mid-gap by 28%. That leaves out 82 more, which it hadn't settled or hadn't been run for. Of the 17 in hosts other than Ge it missed 3, and was off by 14%, against that guess's 25%."}, "notes": ["Charges from +3 to +1 were calculated, in a supercell of 63 atoms whose images lie 9.9 Å apart. There, at one mean-value k-point, away from Γ, VASP relaxed twelve defect structures with PBEsol, and then, with r²SCAN, the best at each charge that the defect held. A relaxation stops, often at its first step in the second functional, once it is predicted to gain under 4 meV more in the first or 8 meV in the second, and that gain is counted. One that runs out of steps may have up to 50 meV left. The size correction (after Kumagai and Oba) uses a static permittivity of 9.4 to 13.0 by axis.", "Only the nearest neighbours are listed, so longer bonds may be left out.", "The remaining notes are on the crystal's structure and ground state.", "The gap of an oxide of Zn, Cd, In or tetravalent Sn in r²SCAN is often half the real one."], "caution": "Some of these results are doubtful; see the notes after them.", "values": {"host_band_gap_eV": 4.47, "stable_charges": [3, 2, 1, 0], "further_charges_may_be_stable": true, "transition_levels": [{"charges": "+3/+2", "above_valence_band_eV": 1.7, "below_conduction_band_eV": 2.77}, {"charges": "+2/+1", "above_valence_band_eV": 2.16, "below_conduction_band_eV": 2.3}, {"charges": "+1/0", "above_valence_band_eV": 4.44, "below_conduction_band_eV": 0.03, "kind": "shallow donor"}], "capture_of_a_carrier": {"charge_before": 2, "captures": "electron", "zero_phonon_line_eV": 2.3, "relaxation_energy_eV": 0.86, "mean_phonon_energy_meV": 67, "huang_rhys_factor": 12.8, "classical_barrier_to_nonradiative_capture_eV": 0.6, "emission_peak_if_radiative_eV": 1.44, "emission_width_at_300_K_eV": 0.61}}, "structure": {"cell": {"a": 3.311, "c": 25.764}, "sites": [["Zn", "3a", 0, 0, 0], ["In", "3a", 0, 0, 0.2157], ["Ga", "3a", 0, 0, 0.4316], ["O", "3a", 0, 0, 0.0977], ["O", "3a", 0, 0, 0.3553], ["O", "3a", 0, 0, 0.5074], ["O", "3a", 0, 0, 0.9235]], "relaxed_in": "r²SCAN", "starting_structure": "a calculated one from the Materials Project"}, "ground_state": {"method": "r²SCAN", "program": "our DFT code", "energy_above_hull_meV_per_atom": 22, "magnetic_order": "none"}, "notes_on_the_results": {"notes": ["VASP then relaxed the perfect cell and three of the defect's structures in DD-RSH-CAM, on the same lattice. The perfect cell's atoms moved by up to 0.02 Å, which gained 0.05 eV, and the defect's structures were given the same moves beforehand. The valence-band top is the perfect cell's highest level, moved by r²SCAN's step from its k-point to the true top. The gap of 4.47 eV is DD-RSH-CAM's by our DFT code on r²SCAN's structure, plus the 0.05 eV by which relaxing widened it at the cell's k-point. DD-RSH-CAM's share of exact exchange falls from 100% at short range to 24% at long range, which is the inverse of the crystal's electronic permittivity, and is half way between at 0.3 Å.", "With r²SCAN, VASP also relaxed the states that are stable or nearly so in a larger supercell, of 175 atoms whose images lie 12.8 Å apart, and corrected them likewise. That changed their energies by −0.20 eV at +3, −0.11 eV at +2 and −0.09 eV at +1. DD-RSH-CAM wasn't run in that cell, and its energies at those charges are given the same changes.", "As the Fermi level rises through the gap, the defect's charge goes from +3 to +2, then +1, then 0. (+3/+2) lies 1.70 eV above the valence-band top and 2.77 eV below the conduction-band bottom. (+2/+1) lies 2.16 eV above the valence-band top and 2.30 eV below the conduction-band bottom. (+1/0) is shallow: no supercell had that charge, and a hydrogen-like model with a calculated band mass of 0.23 free-electron masses binds it by roughly 0.029 eV. No negative state was found to be stable in the gap.", "Counting from the valence-band top, the study from r²SCAN's energies, in HSE06's gap of 3.0 eV, has (+3/+2) at 0.65 eV; (+2/+1) at 1.13 eV; (+1/0) shallow, about 0.029 eV from the conduction-band bottom by a hydrogen-like model. That puts (+3/+2) 2.36 eV and (+2/+1) 1.87 eV below HSE06's conduction-band bottom.", "At a charge of +3, it has 5 O at 1.99 to 2.28 Å, where Zn had 4 O at 2.00 Å. At a charge of +2, with one unpaired electron and 87% of the atoms' spin on four O, it has 5 O at 2.09 to 2.38 Å, where Zn had 5 O at 1.99 to 2.52 Å. At a charge of +1, it has 5 O at 2.18 to 2.42 Å, where Zn had 5 O at 1.99 to 2.52 Å.", "The defect's own relaxation in DD-RSH-CAM gained 0.12 eV at +3, 0.05 eV at +2 and 0.03 eV at +1.", "At a charge of +2 the defect can capture an electron from the conduction-band bottom, which frees 2.30 eV. The atoms then move, by 1.5 amu^½ Å in mass-weighted distance, and give 0.86 eV to phonons, so the emission peaks at 1.44 eV. Of that relaxation, 0.30 eV is the correction for the cell's size, mostly for the ions' polarisation beyond it. The motion and its forces are only those within the cell. By the forces that set off that motion, the phonons' mean energy is 67 meV, and so the Huang–Rhys factor is 13. That makes the band 0.57 eV wide at half its height in the cold, and 0.61 eV at 300 K. The two states' parabolas cross 0.60 eV up, which is the classical barrier to capture without light. Any error in DD-RSH-CAM's gap passes into these energies. Stiff modes rule the phonons' mean energy, so the Huang–Rhys factor is a lower bound. This hybrid's light wasn't checked against measurement.", "Spin–orbit coupling is left out, and could move a level in the 6p shell of Bi by half an eV or more, though hardly one in its 6s shell. No run was made at a charge of 0, so a deeper state there isn't ruled out. No run was made at a negative charge, since the search stops where PBEsol shows no level of the defect's own for more electrons, so such a state isn't ruled out. No search was made for a distortion that traps its electron on the host's atoms, and one so light is taken to stay free.", "A shallow level's depth isn't the hybrid's own, since the model takes its mass and permittivity from the study in r²SCAN. In our tests on nine oxides of Zn, Cd or main-group metals, DD-RSH-CAM's gap was always wider than the measured one, by 0.7 eV on average. So this gap may be too wide, and levels may lie nearer one edge or both than is given.", "The functionals r²SCAN, HSE06 and DD-RSH-CAM agree that this defect can turn positive (a donor level), and that it is stable at a charge of +3, +2, +1 and 0. A level counts here however deep it is, and needn't dope the crystal. Further charges may be stable in each. Of the levels that can be compared, (+3/+2) differs most: r²SCAN, HSE06 and DD-RSH-CAM put it 22%, 22% and 38% of the way up their gaps, and differ by 16% of the gap. These results aren't independent: each hybrid starts from r²SCAN's structures and spins and tries no other charge, and r²SCAN takes HSE06's band edges.", "Across a series of dopants on Zn's site in this crystal, r²SCAN, HSE06 and DD-RSH-CAM mostly agree on the trend of the levels that all three give as values. Among 15 dopants, 74 pairs of those levels have the same charges and lie at least 5% of the gap apart in some functional, and all three put 62 of these pairs in the same order. That leaves out any level that one of them doesn't settle, on which they may agree less. On whether a dopant can turn positive, negative, both or neither anywhere in the gap, they agree for 13 of the 15 whose stable charges all three give."]}, "run_times": {"this_property": ["Our DFT code, r²SCAN DFPT permittivity and Born charges with their ground state (7 atoms, 256 k-points, further k-points of its own for the field's response): 12 s on 16 vCPUs (AMD EPYC).", "Our DFT code, RPA@r²SCAN dielectric matrix at one q-point with its ground state (7 atoms, 16 k-points, 732 empty bands, 150 eV screening cutoff): 9 s on 4 vCPUs (AMD EPYC).", "Our DFT code, DD-RSH-CAM single point (7 atoms, 121 k-points): 15 s on 16 vCPUs (AMD EPYC).", "Our DFT code, DD-RSH-CAM's screened stand-in single point with band energies (7 atoms, 121 k-points, bands at 3 k-points): 36 s on 16 vCPUs (AMD EPYC).", "Our DFT code, r²SCAN single point (7 atoms, 121 k-points): 4 s on 4 vCPUs (AMD EPYC).", "Our DFT code, HSE06 single point with band energies (7 atoms, 121 k-points, bands at 3 k-points): 31 s on 16 vCPUs (AMD EPYC).", "Our DFT code, r²SCAN single point with band energies (7 atoms, 432 k-points, bands at 4 k-points): 5 s on 4 vCPUs (AMD EPYC).", "Our DFT code, r²SCAN DFPT Γ-point phonons, permittivity and Born charges with their ground state (7 atoms, 256 k-points, further k-points of its own for the field's response): 15 s on 16 vCPUs (AMD EPYC).", "pydefect, finite-size charge corrections, 23 runs: 2 to 3 s each on 4 vCPUs (AMD EPYC), summing to 51 s.", "Its runs, timed or not, include those on the perfect crystal, and the semilocal search for the defect's structures."]}}